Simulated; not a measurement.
{"formula": "Sr2CoSnO6", "space_group": "P4/mmm", "property": "Bader charges", "method": {"name": "r²SCAN+U (U = 2.3 eV on Co), with Bader's analysis of the density", "program": "our DFT code", "known_error": "In our tests on over 100 crystals, our DFT code's and VASP's mean charges of an element differed by 0.01 e in the median, and by about 0.3 e at most, in perchlorates, where our DFT code's match a calculation with all the electrons."}, "notes": ["Sites are numbered by element in the order of the structure's list, and are given only where an element's atoms differ by 0.05 e or more.", "A range is over the atoms of one site, which the magnetic order or its distortion makes unlike.", "A Bader charge is not an oxidation state: in a salt it's usually smaller, and in an alloy it also counts how the atoms share the space.", "Our own script averages the atoms' charges, and gives any maximum of the density on a bond between two like atoms of a non-metal or metalloid to those atoms.", "Electrons between the atoms, as in an electride, count as an atom's unless the density has a maximum there.", "The values leave out spin–orbit coupling.", "The remaining notes are on the crystal's structure and ground state.", "r²SCAN+U can choose the wrong magnetic order, or give one to a crystal that really has none."], "caution": "The crystal's structure or ground state is in some doubt; see the notes after the results.", "structure": {"cell": {"a": 3.998, "c": 7.757}, "sites": [["Sr", "2g", 0, 0, 0.2279], ["Co", "1c", 0.5, 0.5, 0], ["Sn", "1d", 0.5, 0.5, 0.5], ["O", "2e", 0, 0.5, 0.5], ["O", "2f", 0, 0.5, 0], ["O", "2h", 0.5, 0.5, 0.2344]], "relaxed_in": "r²SCAN+U (U = 2.3 eV on Co)", "starting_structure": "a calculated one from the Alexandria database"}, "values": {"mean_charges_e": {"Sr": 1.64, "Co": 1.76, "Sn": 2.64, "O": -1.28}, "charges_of_unlike_sites_e": {"O1": -1.4, "O2": {"from": -1.24, "to": -1.13}, "O3": -1.24}, "mean_basin_volumes_Å3": {"Sr": 15.9, "Co": 7.0, "Sn": 9.1, "O": 12.7}}, "ground_state": {"method": "r²SCAN+U", "program": "our DFT code", "energy_above_hull_meV_per_atom": 74, "magnetic_order": "antiferromagnetic"}, "notes_on_the_results": {"notes": ["The remaining notes are on the crystal's structure and ground state.", "In its magnetic order, a distortion shifts atoms by up to 0.01 Å, which is averaged out in the structure that is given.", "The crystal comes out as a metal with its U, which suits insulators: a U favours moments, and an order of charges or orbitals that would open a gap can be missed."]}, "run_times": {"this_property": ["Our DFT code, r²SCAN+U single point with Bader charges (40 atoms, 256 k-points, spin-polarised): 1.9 min on 16 vCPUs (AMD EPYC)."]}}